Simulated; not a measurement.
{"formula": "YNb2Ru2", "space_group": "I4/mmm", "property": "relaxed structure and formation energy", "method": {"name": "r²SCAN", "program": "dft", "known_error": "On alloys and other crystals with few anions or none in our tests, it missed measured formation enthalpies by 0.05 eV per atom and volumes by 1.5% on average. Its competing phases and elements may have used any of our builds. Put on one zero, their energies agreed within 0.13 meV per atom in nine of ten, but about one magnetic run in fifty ended in another state."}, "notes": ["A learned potential took the relaxation's first steps, and DFT finished it. No distortion of lower symmetry was looked for, except any that an order of spins or orbitals brings, so the crystal may be unstable against one.", "The hull is built from a list of measured and predicted phases of these elements, in the same method. Most of those were relaxed by a learned potential and then loosely by DFT, which in a few left the potential's cell as it was.", "In our tests the cohesive energies of 22 transition metals missed by 0.4 eV per atom on average, and a compound carries its elements' errors in proportion.", "The states at the Fermi level are averaged over about 0.1 eV.", "The formation energy is relative to hcp Y (ferromagnetic in r²SCAN, unlike the real metal; the moments lower that metal by about 40 meV per Y atom), bcc Nb and hcp Ru.", "Our list of phases has no other structure of this formula, so none was compared."], "values": {"formation_energy_eV_per_atom": -0.272, "energy_above_hull_meV_per_atom": 56, "cohesive_energy_eV_per_atom": 6.19, "band_gap_eV": 0.0, "states_at_fermi_level_per_eV_per_atom": 0.61, "unenhanced_sommerfeld_coefficient_mJ_per_K2_per_mol_of_atoms": 1.44, "density_g_per_cm3": 7.91, "volume_Å3_per_atom": 20.03, "magnetic_order": "none", "dimensions_of_bonding": 3, "is_polar": false, "nearest_neighbours_Å": {"Ru–Ru": 2.53, "Nb–Ru": 2.57, "Y–Ru": 3.34}, "neighbours": {"Y": "8 Ru at 3.34 Å and 8 Nb at 3.41 Å", "Nb": "4 Ru at 2.57 Å, 4 Nb at 3.09 Å and 4 Y at 3.41 Å [distorted cuboctahedron]", "Ru": "1 Ru at 2.53 Å, 4 Nb at 2.57 Å and 4 Y at 3.34 Å"}, "lowest_mixture_of_other_formulas": [{"formula": "YNbRu2", "space_group": "P4/mmm", "share_of_atoms": 0.59, "formation_energy_eV_per_atom": -0.375, "structure_is_from": "OQMD"}, {"formula": "Nb3Ru", "space_group": "P4/mmm", "share_of_atoms": 0.337, "formation_energy_eV_per_atom": -0.247, "structure_is_from": "OQMD"}, {"formula": "Y5Ru2", "space_group": "C2/c", "share_of_atoms": 0.074, "formation_energy_eV_per_atom": -0.323, "structure_is_from": "the Materials Project"}], "energy_above_that_mixture_meV_per_atom": 56}, "structure": {"cell": {"a": 4.373, "c": 10.474}, "sites": [["Y", "2a", 0, 0, 0], ["Nb", "4d", 0, 0.5, 0.25], ["Ru", "4e", 0, 0, 0.3792]], "relaxed_in": "r²SCAN", "before_relaxation": {"source": "a calculated one from the Alexandria database", "space_group": "I4/mmm", "cell": {"a": 4.386, "c": 10.584}, "sites": [["Y", "2a", 0, 0, 0], ["Nb", "4d", 0, 0.5, 0.25], ["Ru", "4e", 0, 0, 0.3797]]}}, "notes_on_the_results": {"notes": ["No lower state came from starting with parallel spins."]}, "run_times": {"relaxation_and_ground_state": ["The learned potential PET-MAD, first guess at the structure, which DFT may not use (5 atoms): 12 s on 4 vCPUs (AMD EPYC).", "r²SCAN single point, 5 runs (5 atoms): from 7 s (400 k-points, light settings) to 18 s (400 k-points, spin-polarised, light settings) on 4 vCPUs (Intel Xeon), summing to 70 s.", "r²SCAN relaxation (5 atoms, 400 k-points, 5 steps): 16 s on 4 vCPUs (Intel Xeon).", "r²SCAN single point with band energies (5 atoms, 512 k-points, bands at 199 k-points): 26 s on 4 vCPUs (Intel Xeon).", "Together these used 8.3 vCPU-minutes."]}}